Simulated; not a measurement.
{"formula": "MnRuIrSn", "space_group": "F-43m", "property": "relaxed structure and formation energy", "method": {"name": "r²SCAN", "program": "our DFT code", "known_error": "On magnetic metals in our tests, it missed measured formation enthalpies by 0.08 eV per atom and volumes by 2% on average. Its competing phases and elements may have used any of our builds. Put on one zero, their energies agreed within 0.13 meV per atom in nine of ten, but about one magnetic run in fifty ended in another state."}, "notes": ["A learned potential took the relaxation's first steps, and DFT finished it. No distortion of lower symmetry was looked for, except any that an order of spins or orbitals brings, so the crystal may be unstable against one.", "The values with spin–orbit coupling rest on a further run, with no atom moved and the spins started along c. All the others leave it out. In our tests on six compounds, our DFT code and VASP differed by 0.01 eV per atom on average in the coupling's effect on the formation energy.", "The hull is built from a list of measured and predicted phases of these elements, in the same method. Most of those were relaxed by a learned potential and then loosely by DFT, which in a few left the potential's cell as it was.", "In our tests the cohesive energies of 22 transition metals missed by 0.4 eV per atom on average, and a compound carries its elements' errors in proportion.", "The states at the Fermi level are averaged over about 0.1 eV.", "Our list of phases has no other structure of this formula, so none was compared.", "r²SCAN puts grey tin, the reference for Sn, about 0.1 eV per atom too far below white tin, the metal (against the real difference in Mehl et al., arXiv:2010.07168). So a metal's formation energy can be about 0.1 eV too high for each Sn atom, as our fit to measured intermetallics also finds, with a wide scatter. That changes its energy above the hull only where elemental Sn is a competing phase.", "r²SCAN can give a metal moments that are too large, or that the real one lacks, and can choose the wrong order."], "caution": "Some of these results are doubtful; see the notes after them.", "structure": {"cell": {"a": 6.249}, "sites": [["Mn", "4a", 0, 0, 0], ["Ru", "4c", 0.25, 0.25, 0.25], ["Ir", "4d", 0.75, 0.75, 0.75], ["Sn", "4b", 0.5, 0.5, 0.5]], "relaxed_in": "r²SCAN", "before_relaxation": {"source": "a calculated one from the Alexandria database", "space_group": "F-43m", "cell": {"a": 6.279}, "sites": [["Mn", "4a", 0, 0, 0], ["Ru", "4c", 0.25, 0.25, 0.25], ["Ir", "4d", 0.75, 0.75, 0.75], ["Sn", "4b", 0.5, 0.5, 0.5]]}}, "values": {"formation_energy_eV_per_atom": -0.291, "energy_above_hull_meV_per_atom": 14, "cohesive_energy_eV_per_atom": 5.27, "band_gap_eV": 0.0, "states_at_fermi_level_per_eV_per_atom": 0.47, "unenhanced_sommerfeld_coefficient_mJ_per_K2_per_mol_of_atoms": 1.1, "density_g_per_cm3": 12.71, "volume_Å3_per_atom": 15.25, "magnetic_order": "antiferromagnetic", "kind_of_order_is_decided_in_this_method": true, "net_moment_μB_per_formula_unit": 0.0, "formation_energy_with_spin_orbit_eV_per_atom": -0.278, "band_gap_with_spin_orbit_eV": 0.0, "states_at_fermi_level_with_spin_orbit_per_eV_per_atom": 0.47, "dimensions_of_bonding": 3, "is_polar": false, "nearest_neighbours_Å": {"Mn–Ir": 2.71, "Mn–Ru": 2.71, "Ru–Sn": 2.71}, "neighbours": {"Mn": "4 Ru at 2.71 Å, 4 Ir at 2.71 Å and 6 Sn at 3.12 Å", "Ru": "4 Sn at 2.71 Å, 4 Mn at 2.71 Å and 6 Ir at 3.12 Å", "Ir": "4 Mn at 2.71 Å, 4 Sn at 2.71 Å and 6 Ru at 3.12 Å", "Sn": "4 Ru at 2.71 Å, 4 Ir at 2.71 Å and 6 Mn at 3.12 Å"}, "lowest_mixture_of_other_formulas": [{"formula": "MnIr", "space_group": "P4/mmm", "share_of_atoms": 0.333, "formation_energy_eV_per_atom": -0.471, "structure_is_by_analogy": true}, {"formula": "Ru2MnSn", "space_group": "Fm-3m", "share_of_atoms": 0.333, "formation_energy_eV_per_atom": -0.219, "structure_is_from": "the Materials Project"}, {"formula": "IrSn2", "space_group": "Fm-3m", "share_of_atoms": 0.25, "formation_energy_eV_per_atom": -0.298, "structure_is_from": "the Materials Project"}, {"formula": "Ru", "share_of_atoms": 0.083}], "energy_above_that_mixture_meV_per_atom": 14}, "notes_on_the_results": {"notes": ["The formation energy is relative to antiferromagnetic δ-Mn (lower in r²SCAN than its usual form), hcp Ru, fcc Ir and grey Sn.", "In its magnetic order, a distortion shifts atoms by up to 0.01 Å, which is averaged out in the structure that is given."]}, "run_times": {"relaxation_and_ground_state": ["The learned potential PET-OMat, first guess at the structure, which DFT may not use (4 atoms): 9 s on 4 vCPUs (AMD EPYC).", "Our DFT code, r²SCAN single point, 7 runs (spin-polarised): from 4 s (4 atoms, 8×8×8 k-mesh, light settings) to 19 s (16 atoms, 128 k-points, light settings) on 4 vCPUs, summing to 71 s.", "Our DFT code, r²SCAN single point (8 atoms, 1,728 k-points, spin-polarised): 25 s on 16 vCPUs (AMD EPYC).", "Our DFT code, r²SCAN relaxation (4 atoms, 9×9×9 k-mesh, spin-polarised, 4 steps): 10 s on 4 vCPUs (Intel Xeon).", "Our DFT code, r²SCAN relaxation, 3 runs (spin-polarised): from 9 s (8 atoms, 338 k-points, 5 steps) to 11 s (4 atoms, 3,456 k-points, 4 steps) on 16 vCPUs, summing to 31 s.", "Our DFT code, r²SCAN single point with band energies (8 atoms, 1,728 k-points, bands at 180 k-points, spin-polarised): 71 s on 16 vCPUs (Intel Xeon).", "Our DFT code, r²SCAN single point with density of states (8 atoms, 196 k-points, 1,568-point k-mesh for the density of states, spin-polarised): 11 s on 16 vCPUs (AMD EPYC).", "Our DFT code, r²SCAN+SOC single point with density of states (8 atoms, 196 k-points, 1,568-point k-mesh for the density of states): 51 s on 16 vCPUs (AMD EPYC).", "Together these used 56 vCPU-minutes."]}}